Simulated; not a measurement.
{"formula": "Y2Au3GaAl4", "space_group": "P-4m2", "property": "Mössbauer parameters", "of": {"nucleus": "197Au"}, "method": {"name": "r²SCAN", "program": "dft", "known_error": "Those of linear gold(I) were 11 to 38% too small, and those of square-planar gold(III) up to 1.9 mm/s off, most of all where the measured one is near zero."}, "notes": ["Spin–orbit coupling is left out, which can move the gradients at and beside Au. In our tests it moved some heavy elements' by next to nothing, and Bi's in Bi₂Se₃ by over half.", "The line was fitted to shifts from −1.47 to +2.45 mm/s, so one outside that range may be further off."], "caution": "Some of these results are doubtful; see the notes after them.", "structure": {"cell": {"a": 4.246, "c": 10.697}, "sites": [["Y", "2g", 0, 0.5, 0.2467], ["Au", "1a", 0, 0, 0], ["Au", "2g", 0, 0.5, 0.6346], ["Ga", "1b", 0.5, 0.5, 0], ["Al", "1c", 0.5, 0.5, 0.5], ["Al", "1d", 0, 0, 0.5], ["Al", "2g", 0, 0.5, 0.8628]], "relaxed_in": "r²SCAN", "starting_structure": "a calculated one from the Alexandria database"}, "values": {"sites": {"Au1": {"isomer_shift_mm_per_s": null, "quadrupole_splitting_mm_per_s": -2.05, "Vzz_1e21_V_per_m2": -19.3, "asymmetry": 0, "Vzz_axis": "along c"}, "Au2": {"isomer_shift_mm_per_s": null, "quadrupole_splitting_mm_per_s": 0.43, "Vzz_1e21_V_per_m2": 4.04, "asymmetry": 0.23, "Vzz_axis": "along c (towards a neighbouring Al)"}}}, "ground_state": {"method": "r²SCAN", "program": "dft", "energy_above_hull_meV_per_atom": 3, "magnetic_order": "none"}, "notes_on_the_results": {"notes": ["The parameters are for atoms at rest. Velocities are for the γ ray of 77.3 keV. The splitting has the sign of eQVzz, for the ground level's tabulated quadrupole moment Q of +547 mb (Stone, IAEA, INDC(NDS)-0833, 2021). A site's number counts its element's sites in the structure's order.", "At Au1 the isomer shift comes out as +4.11 mm/s.", "At Au2 the isomer shift comes out as +5.51 mm/s.", "At Au2, a coarser mesh of k-points changes the quadrupole splitting by 0.03 mm/s.", "By Löwdin's projections in the DFT code, Au1's d orbitals hold 9.56 electrons, and dxy + dx²−y² − (dxz + dyz)/2 − dz² is +0.01, with z along the axis of Vzz; Au2's d orbitals hold 9.53 electrons, and dxy + dx²−y² − (dxz + dyz)/2 − dz² is +0.02, with z along the axis of Vzz. These counts move charge from anions to cations, so they compare only between sites with like neighbours, and to about 0.03 electron. A positive imbalance makes Vzz more positive, but uneven p orbitals, which aren't counted, often outweigh it.", "The isomer shift is against a source in Pt, from the density at the nucleus by a straight line that is fitted to the measured shifts of 12 sites. It misses those by nearly a fifth of their range, so the shift isn't given as a value."]}, "run_times": {"this_property": ["r²SCAN single point with electric field gradients (10 atoms, 2,000 k-points): 2.5 min on 4 vCPUs (Intel Xeon).", "r²SCAN single point with electric field gradients on a coarser k-mesh as a check (10 atoms, 968 k-points): 52 s on 4 vCPUs (Intel Xeon).", "r²SCAN single point (10 atoms, 432 k-points): 25 s on 4 vCPUs (AMD EPYC).", "Together these used 15 vCPU-minutes."]}}